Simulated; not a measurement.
{"property": "hyperfine couplings of a paramagnetic defect, as ESR and ENDOR would see them", "host": "wurtzite AlN", "formula": "AlN", "defect": "Ge on a site of Al next to O on a site of N", "symbol": "Ge_Al–O_N", "charge": 1, "spin_S": "1/2", "method": "Every coupling is calculated by DFT, and not measured, in the plane-wave PAW program VASP 6.6.1 (a patched build), with the tensors as in Szász, Hornos, Marsman and Gali (Phys. Rev. B 88, 075202). Each is under its method's name: the screened hybrid HSE06; DD-PBE0, an unscreened hybrid with a share of 1/ε∞ = 0.236 of exact exchange (with ε∞ from r²SCAN in our DFT code); the meta-GGA r²SCAN; or the GGA PBEsol. With less exact exchange a trapped carrier tends to spread further. The cell has 160 sites, on r²SCAN's lattice from our DFT code, with the Γ point alone, a cutoff of 400 eV and the PAW files Al_GW, Ge_d_GW, N and O. The starting structure and the spin came from an earlier search over sites, shapes and spins, in r²SCAN and HSE06 in our DFT code. HSE06 relaxed it at that spin, aiming at forces under 0.05 eV/Å. Each method was then made self-consistent at that one structure and spin, from HSE06's orbitals. To show the one k-point's error, which is probably smaller in the hybrids, PBEsol was also run on a 2×2×2 Monkhorst–Pack mesh. The contact term includes VASP's perturbative term for the core's polarisation at N and O, which VASP finds with a GGA's potential in every method. It leaves out the frozen core's polarisation at Al and Ge. The calculation is scalar-relativistic, with no spin–orbit coupling, and so has no g shift and no orbital term. It has no vibrations either. Nuclear spins, moments and abundances are from EasySpin's table, after Stone (IAEA INDC(NDS)-0658 and 0650).", "lab_check": "For nuclei other than transition-metal guests' own, the method passed its check against 73 measured couplings of 45 centres: HSE06's median error in a coupling's size was 7%, with 65 within 30%. DD-PBE0's was 7%, r²SCAN's 10% and PBEsol's 19%. HSE06's median error in 16 measured quadrupole couplings' sizes was 8%, and 58 of 71 centres had the point group of their source's model. Signs weren't checked, and many of the measured values were read from abstracts or from others' tables. Another 8 measured centres have no finished calculation.", "known_error": "In tests in HSE06 on a few centres, the largest coupling of the atom with the most spin changed by up to 7% in a cell twice as large (5 centres, in SiC, AlN, Si₃N₄ and HfO₂), by up to 3% with a higher cutoff and finer grids (9 centres), and by under 1% when relaxed further (10). In the first two of those tests, weaker couplings changed by up to 11% and 6%. All of those were at the Γ point. For five more centres in smaller cells of InGaZnO₄, In₂O₃ and ZnO, three of them at a mean-value point, the higher cutoff and finer grids changed none by over 4%. In narrower gaps the spin reaches further, and the errors are larger: for Se⁺ in Si, in PBEsol, 512 sites on a mesh changed the nearest Si's coupling by about 20%, and a weaker one by over a factor of two. Each PAW file was tested on a few small radicals or free ions, against all-electron X2C in PySCF in the same functional, with the coupling's operator by our own code. Each isotope below has VASP's error in a for the worst test with s-like spin, and for the worst with pure p or d spin, whose a comes from polarisation alone, where there was such a test. Those errors are percentages of the all-electron HSE06 value, and a positive one lies on the side away from zero. With p or d spin, much of r²SCAN's and PBEsol's difference from HSE06 in a is this error in the core's treatment, so b and the atoms' spins compare the functionals more fairly. The field gradients weren't tested in that way. Quadrupole couplings of B, Zn, Ga, Ge and In may be somewhat off. Searching 61 defects again, with three times the random moves, found a lower state at 7 of their 183 stable charges (4%).", "definitions": "Couplings are for H = S·A·I, with the state's whole spin S, and include the sign of the isotope's magnetic moment. The isotropic part a is the contact term. The axial part b is half of the dipolar principal value of largest size, so an axial tensor has a + 2b along its axis and a − b across it. At g = 2, 28.0 MHz splits a line by 1 mT. Vzz is the electric field gradient's principal value of largest size, and η is |Vxx − Vyy|/|Vzz|. In the methods other than HSE06, b and Vzz are from the principal values whose axes lie nearest to HSE06's. An atom's spin is the net spin, in electrons, of all the space that is nearer to it than to any other atom, so a vacancy's is shared among its neighbours. The parts by angular momentum are those within its PAW sphere, which misses much of a diffuse orbital and can take in some of a neighbour's. Places are in Å from the defect's middle. They and the axes are in the Cartesian frame of the primitive cell below. A small v is a vacancy.", "notes": ["In the search this charge was never the lowest, at any Fermi level in the gap, so it would be seen only out of equilibrium, as after light or irradiation.", "The quadrupole coupling of Al may be somewhat too small, through its PAW file."], "structure_in_HSE06": {"in_words": "One Ge lies on a 4-fold site of Al, with 3 N at 1.89 to 1.90 Å. One O lies 0.48 Å from a 4-fold site of N, with 3 Al at 1.83 to 1.84 Å. Those two atoms are 2.48 Å apart.", "atoms_as_element_x_y_z_spin": ["Ge -1.01 0.59 0.42 0.44", "O 1.01 -0.59 -0.42 0.16", "Al 0.68 -2.23 0.34 0.01", "Al 2.26 0.52 0.34 0.01", "Al 0.69 -0.40 -2.23 0.00", "N -2.52 -0.34 -0.22 0.09", "N -0.98 2.37 -0.23 0.09", "N -0.99 0.57 2.32 0.11"]}, "spin_on_all_atoms_by_element": {"HSE06": {"Al": 0.07, "Ge": 0.44, "N": 0.33, "O": 0.17}, "DD-PBE0": {"Al": 0.07, "Ge": 0.43, "N": 0.33, "O": 0.17}, "r²SCAN": {"Al": 0.06, "Ge": 0.43, "N": 0.34, "O": 0.17}, "PBEsol": {"Al": 0.09, "Ge": 0.4, "N": 0.35, "O": 0.17}, "PBEsol on the mesh": {"Al": 0.08, "Ge": 0.4, "N": 0.35, "O": 0.17}}, "isotopes": {"⁷³Ge": {"I": "9/2", "γ/2π_MHz/T": -1.49, "Q_barn": -0.19, "natural_abundance_percent": 7.73, "tests_on_radicals": {"with s-like spin": {"all_electron_a_in_HSE06_MHz": -209, "VASP's_error_percent": {"HSE06": -3, "r²SCAN": -4, "PBEsol": 0}}, "with pure p spin": {"all_electron_a_in_HSE06_MHz": -60.2, "VASP's_error_percent": {"HSE06": -12, "r²SCAN": -18, "PBEsol": 1}}, "VASP's_error_in_b_in_HSE06_percent": -1}}, "¹⁷O": {"I": "5/2", "γ/2π_MHz/T": -5.774, "Q_barn": -0.0256, "natural_abundance_percent": 0.038, "tests_on_radicals": {"with s-like spin": {"all_electron_a_in_HSE06_MHz": -275, "VASP's_error_percent": {"HSE06": 3, "r²SCAN": 15, "PBEsol": 6}}, "with pure p spin": {"all_electron_a_in_HSE06_MHz": -58.8, "VASP's_error_percent": {"HSE06": 5, "r²SCAN": 69, "PBEsol": 19}}, "VASP's_error_in_b_in_HSE06_percent": 2}}, "¹⁴N": {"I": "1", "γ/2π_MHz/T": 3.078, "Q_barn": 0.02044, "natural_abundance_percent": 99.632, "tests_on_radicals": {"with s-like spin": {"all_electron_a_in_HSE06_MHz": 127, "VASP's_error_percent": {"HSE06": 2, "r²SCAN": 13, "PBEsol": 5}}, "with pure p spin": {"all_electron_a_in_HSE06_MHz": 26.2, "VASP's_error_percent": {"HSE06": 6, "r²SCAN": 67, "PBEsol": 22}}, "VASP's_error_in_b_in_HSE06_percent": 3}}, "²⁷Al": {"I": "5/2", "γ/2π_MHz/T": 11.103, "Q_barn": 0.1466, "natural_abundance_percent": 100.0, "tests_on_radicals": {"with s-like spin": {"all_electron_a_in_HSE06_MHz": 640, "VASP's_error_percent": {"HSE06": -1, "r²SCAN": -5, "PBEsol": 0}}, "with pure p spin": {"all_electron_a_in_HSE06_MHz": -118, "VASP's_error_percent": {"HSE06": 4, "r²SCAN": 11, "PBEsol": -4}}, "VASP's_error_in_b_in_HSE06_percent": 0}}}, "about_the_shells": "No symmetry was imposed on the runs. The approximate point group has those of the crystal's operations that keep the nearby atoms within 0.07 Å (0.2 Å in a flexible network, if its bonds match), and the main spins and their couplings within 15%, in HSE06 or on a mesh if one was run. Spins and tensors are averaged over it, since the supercell and its k-point often have less symmetry than the defect. Where they split like nuclei by more than that, the group found is too low. A shell is the nuclei of one element that lie about as far from the defect's middle and whose principal values match within about 5% of the largest, by symmetry or by chance. Its values are their mean, and its place, neighbours and axis are those of one of them. Only the defect's own atoms, those with the most spin and the most strongly coupled are given, and none that lies nearly as close to the defect's image in the next cell. The values are for one frozen structure, whose spin can be gathered on fewer atoms than ESR finds. A real centre that hops or tunnels between like distortions shows their average, and one on another of the host's sites may differ.", "approximate_point_group": "Cs", "shells": [{"nucleus": "⁷³Ge", "count": 1, "role": "the defect's own and the one with the most spin in HSE06", "place_Å": "-1.01 0.59 0.42", "neighbours": "3 N at 1.89 to 1.90 Å", "spin_on_each_atom": {"HSE06": 0.437, "DD-PBE0": 0.434, "r²SCAN": 0.432, "PBEsol": 0.395, "PBEsol on the mesh": 0.4}, "spin_in_its_sphere_in_HSE06": {"s": 0.156, "p": 0.186, "d": 0.001}, "isotropic_a_MHz": {"HSE06": -558, "DD-PBE0": -557, "r²SCAN": -562, "PBEsol": -523, "PBEsol on the mesh": -528}, "axial_b_MHz": {"HSE06": -21.7, "DD-PBE0": -21.6, "r²SCAN": -21.3, "PBEsol": -18.6, "PBEsol on the mesh": -19.0}, "principal_values_in_HSE06_MHz": [-602, -537, -537], "axis_of_b_in_HSE06": "0.83 -0.48 -0.30", "quadrupole_coupling_eQVzz/h_MHz": {"HSE06": -7.9, "DD-PBE0": -7.98, "r²SCAN": -7.05, "PBEsol": -10.2, "PBEsol on the mesh": -8.53}, "η_in_HSE06": 0.15}, {"nucleus": "¹⁷O", "count": 1, "role": "the defect's own", "place_Å": "1.01 -0.59 -0.42", "from_the_nearest_atom_with_the_most_spin_Å": 2.48, "neighbours": "3 Al at 1.83 to 1.84 Å", "spin_on_each_atom": {"HSE06": 0.165, "DD-PBE0": 0.165, "r²SCAN": 0.166, "PBEsol": 0.165, "PBEsol on the mesh": 0.167}, "spin_in_its_sphere_in_HSE06": {"s": 0.017, "p": 0.111}, "isotropic_a_MHz": {"HSE06": -153, "DD-PBE0": -152, "r²SCAN": -155, "PBEsol": -140, "PBEsol on the mesh": -133}, "core's_part_of_a_in_HSE06_MHz": 17.3, "axial_b_MHz": {"HSE06": -23.2, "DD-PBE0": -23.3, "r²SCAN": -23.8, "PBEsol": -22.3, "PBEsol on the mesh": -23.0}, "principal_values_in_HSE06_MHz": [-200, -130, -130], "axis_of_b_in_HSE06": "0.80 -0.46 -0.38", "quadrupole_coupling_eQVzz/h_MHz": {"HSE06": 2.52, "DD-PBE0": 2.49, "r²SCAN": 2.34, "PBEsol": 2.07, "PBEsol on the mesh": 2.14}, "η_in_HSE06": 0.04}, {"nucleus": "¹⁴N", "count": 1, "place_Å": "-0.99 0.57 2.32", "from_the_nearest_atom_with_the_most_spin_Å": 1.9, "neighbours": "1 Ge at 1.90 Å and 3 Al at 1.90 to 1.93 Å", "spin_on_each_atom": {"HSE06": 0.107, "DD-PBE0": 0.108, "r²SCAN": 0.11, "PBEsol": 0.107, "PBEsol on the mesh": 0.107}, "spin_in_its_sphere_in_HSE06": {"s": 0.011, "p": 0.067}, "isotropic_a_MHz": {"HSE06": 29.5, "DD-PBE0": 29.5, "r²SCAN": 33.0, "PBEsol": 28.7, "PBEsol on the mesh": 27.4}, "core's_part_of_a_in_HSE06_MHz": -4.82, "axial_b_MHz": {"HSE06": 5.45, "DD-PBE0": 5.48, "r²SCAN": 5.67, "PBEsol": 5.2, "PBEsol on the mesh": 5.24}, "principal_values_in_HSE06_MHz": [40.4, 24.2, 24.0], "axis_of_b_in_HSE06": "-0.41 0.23 0.88", "quadrupole_coupling_eQVzz/h_MHz": {"HSE06": 1.8, "DD-PBE0": 1.8, "r²SCAN": 1.79, "PBEsol": 1.74, "PBEsol on the mesh": 1.69}, "η_in_HSE06": 0.13}, {"nucleus": "¹⁴N", "count": 2, "place_Å": "-2.52 -0.34 -0.22", "from_the_nearest_atom_with_the_most_spin_Å": 1.89, "neighbours": "1 Ge at 1.89 Å and 3 Al at 1.90 to 1.93 Å", "spin_on_each_atom": {"HSE06": 0.086, "DD-PBE0": 0.087, "r²SCAN": 0.088, "PBEsol": 0.087, "PBEsol on the mesh": 0.088}, "spin_in_its_sphere_in_HSE06": {"s": 0.009, "p": 0.053}, "isotropic_a_MHz": {"HSE06": 24.4, "DD-PBE0": 24.4, "r²SCAN": 27.5, "PBEsol": 24.2, "PBEsol on the mesh": 22.4}, "core's_part_of_a_in_HSE06_MHz": -3.79, "axial_b_MHz": {"HSE06": 4.4, "DD-PBE0": 4.43, "r²SCAN": 4.59, "PBEsol": 4.23, "PBEsol on the mesh": 4.36}, "principal_values_in_HSE06_MHz": [33.2, 20.1, 20.0], "axis_of_b_in_HSE06": "0.99 0.06 0.11", "quadrupole_coupling_eQVzz/h_MHz": {"HSE06": 1.9, "DD-PBE0": 1.9, "r²SCAN": 1.9, "PBEsol": 1.82, "PBEsol on the mesh": 1.79}, "η_in_HSE06": 0.08}, {"nucleus": "²⁷Al", "count": 2, "place_Å": "-2.54 3.27 0.38", "from_the_nearest_atom_with_the_most_spin_Å": 3.09, "neighbours": "4 N at 1.87 to 1.90 Å", "spin_on_each_atom": {"HSE06": 0.012, "DD-PBE0": 0.012, "r²SCAN": 0.011, "PBEsol": 0.013, "PBEsol on the mesh": 0.012}, "spin_in_its_sphere_in_HSE06": {"s": 0.002, "p": 0.003, "d": 0.002}, "isotropic_a_MHz": {"HSE06": 21.0, "DD-PBE0": 21.3, "r²SCAN": 21.9, "PBEsol": 24.4, "PBEsol on the mesh": 20.6}, "axial_b_MHz": {"HSE06": 1.56, "DD-PBE0": 1.57, "r²SCAN": 1.61, "PBEsol": 1.57, "PBEsol on the mesh": 1.56}, "principal_values_in_HSE06_MHz": [24.2, 19.6, 19.4], "axis_of_b_in_HSE06": "0.87 -0.14 -0.47", "quadrupole_coupling_eQVzz/h_MHz": {"HSE06": -3.05, "DD-PBE0": -3.06, "r²SCAN": -2.96, "PBEsol": -2.98, "PBEsol on the mesh": -2.97}, "η_in_HSE06": 0.99}, {"nucleus": "²⁷Al", "count": 2, "caution": "Some of these results are doubtful; see the notes after them.", "place_Å": "5.30 0.54 0.36", "from_the_nearest_atom_with_the_most_spin_Å": 6.31, "neighbours": "4 N at 1.87 to 1.90 Å", "spin_on_each_atom": {"HSE06": 0.002, "DD-PBE0": 0.002, "r²SCAN": 0.002, "PBEsol": 0.002, "PBEsol on the mesh": 0.001}, "isotropic_a_MHz": {"HSE06": 6.13, "DD-PBE0": 6.23, "r²SCAN": 6.88, "PBEsol": 8.88, "PBEsol on the mesh": 3.58}, "axial_b_MHz": {"HSE06": -0.14, "DD-PBE0": -0.15, "r²SCAN": -0.16, "PBEsol": -0.16, "PBEsol on the mesh": -0.18}, "principal_values_in_HSE06_MHz": [6.36, 6.19, 5.84], "axis_of_b_in_HSE06": "0.03 -0.57 0.82", "quadrupole_coupling_eQVzz/h_MHz": {"HSE06": 2.05, "DD-PBE0": 2.05, "r²SCAN": 2.02, "PBEsol": 2.0, "PBEsol on the mesh": 1.96}, "η_in_HSE06": 0.1, "notes_on_the_results": {"caution": ["Between the one k-point and the mesh, PBEsol differs by over a third in this shell's largest hyperfine coupling, so every method is rough there."]}}, {"nucleus": "²⁷Al", "count": 2, "place_Å": "0.68 -2.23 0.34", "from_the_nearest_atom_with_the_most_spin_Å": 3.29, "neighbours": "1 O at 1.83 Å and 3 N at 1.86 to 1.89 Å", "spin_on_each_atom": {"HSE06": 0.005, "DD-PBE0": 0.005, "r²SCAN": 0.004, "PBEsol": 0.007, "PBEsol on the mesh": 0.006}, "spin_in_its_sphere_in_HSE06": {"s": -0.001, "d": -0.001}, "isotropic_a_MHz": {"HSE06": -4.68, "DD-PBE0": -4.67, "r²SCAN": -4.42, "PBEsol": -3.25, "PBEsol on the mesh": -4.18}, "axial_b_MHz": {"HSE06": 0.74, "DD-PBE0": 0.74, "r²SCAN": 0.63, "PBEsol": 0.78, "PBEsol on the mesh": 0.81}, "principal_values_in_HSE06_MHz": [-5.69, -5.14, -3.21], "axis_of_b_in_HSE06": "-0.22 0.96 -0.19", "quadrupole_coupling_eQVzz/h_MHz": {"HSE06": 7.59, "DD-PBE0": 7.6, "r²SCAN": 7.32, "PBEsol": 7.3, "PBEsol on the mesh": 7.26}, "η_in_HSE06": 0.68}, {"nucleus": "²⁷Al", "count": 1, "place_Å": "0.69 -0.40 -2.23", "from_the_nearest_atom_with_the_most_spin_Å": 3.3, "neighbours": "1 O at 1.84 Å and 3 N at 1.86 to 1.89 Å", "spin_on_each_atom": {"HSE06": 0.001, "DD-PBE0": 0.001, "r²SCAN": 0.001, "PBEsol": 0.003, "PBEsol on the mesh": 0.003}, "spin_in_its_sphere_in_HSE06": {"s": -0.001}, "isotropic_a_MHz": {"HSE06": -4.54, "DD-PBE0": -4.51, "r²SCAN": -4.3, "PBEsol": -3.61, "PBEsol on the mesh": -3.81}, "axial_b_MHz": {"HSE06": 0.59, "DD-PBE0": 0.59, "r²SCAN": 0.53, "PBEsol": 0.64, "PBEsol on the mesh": 0.64}, "principal_values_in_HSE06_MHz": [-5.57, -4.7, -3.36], "axis_of_b_in_HSE06": "0.25 -0.14 0.96", "quadrupole_coupling_eQVzz/h_MHz": {"HSE06": 10.4, "DD-PBE0": 10.4, "r²SCAN": 10.1, "PBEsol": 10.0, "PBEsol on the mesh": 9.98}, "η_in_HSE06": 0.3}], "agreement_between_methods": {"about": "Each is against HSE06. The overlap is 1 − Σ|s − s′|/Σ(|s| + |s′|) over all atoms, and is 1 where their spins are the same. The counts and the mean are over the shells above that have a principal value of 5 MHz or more in HSE06, and the mean is of the changes' sizes, in the principal value whose axis lies nearest to that of HSE06's largest. DD-PBE0 has nearly HSE06's share of exact exchange in this host, so their agreement is little test.", "DD-PBE0": {"overlap_of_the_atoms'_spins": 1.0, "shells_with_the_same_sign_of_a": "8 of 8", "same_strongest_shell": true, "mean_change_in_the_largest_principal_value_percent": 1}, "r²SCAN": {"overlap_of_the_atoms'_spins": 0.98, "shells_with_the_same_sign_of_a": "8 of 8", "same_strongest_shell": true, "mean_change_in_the_largest_principal_value_percent": 6}, "PBEsol": {"overlap_of_the_atoms'_spins": 0.96, "shells_with_the_same_sign_of_a": "8 of 8", "same_strongest_shell": true, "mean_change_in_the_largest_principal_value_percent": 15}}, "host_crystal": {"space_group": "P6_3mc", "primitive_cell_Å": ["3.1071 0.0000 0.0000", "-1.5536 2.6908 0.0000", "0.0000 0.0000 4.9789"], "supercell_matrix": [[-4, 0, 0], [1, -2, 2], [2, 5, 0]], "nearest_image_Å": 12.4}, "run_times": ["a rough start in PBEsol or PBEsol+U, an HSE06 relaxation, and the couplings in HSE06 and then in the three other methods, and in PBEsol on a mesh, in VASP (160 atoms): 3,156 s on 16 vCPUs (Intel Xeon)."]}